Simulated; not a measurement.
{"formula": "CuGaCl4", "space_group": "P-42c", "property": "lattice thermal conductivity", "of": {"temperature_K": 600}, "method": {"name": "the phonons' Boltzmann equation with three-phonon, four-phonon and isotope scattering, and wave-like tunnelling between branches, on forces from r²SCAN", "program": "The DFT code, phono3py 4.13 and FourPhonon 1.3, with our own scripts for the force constants", "known_error": "In our tests near 300 K, some in PBEsol, crystals that were too anharmonic for this method or had imaginary modes came out at 0.3 to 4 times the measured value."}, "notes": ["Wavevectors q are in the reciprocal axes of the conventional cell.", "The remaining notes are on the crystal's structure and ground state.", "r²SCAN puts Cu's and Ag's filled d levels too high, so such a compound's gap is typically 1 to 2 eV too narrow, and can close."], "caution": "Some of these results are doubtful; see the notes after them.", "values": {"conductivity_W_per_m_K": null}, "structure": {"cell": {"a": 5.43, "c": 10.141}, "sites": [["Cu", "2e", 0, 0, 0], ["Ga", "2b", 0.5, 0, 0.25], ["Cl", "8n", 0.2358, 0.2665, 0.6261]], "relaxed_in": "r²SCAN", "starting_structure": "a measured one from the Crystallography Open Database"}, "ground_state": {"method": "r²SCAN", "program": "dft", "energy_above_hull_meV_per_atom": 0, "magnetic_order": "none"}, "notes_on_the_results": {"notes": ["The conductivity isn't settled, since in displacements as large as thermal motion's at 600 K the cubic forces are 33.5% of the harmonic ones, and we trust force constants of the lattice at rest only up to 30%. The fitted force constants give no imaginary phonon.", "Its phonons' widths are on average 25.5% of their frequencies, counting none as over 100%, where we trust this perturbation theory only up to 8%. Without four-phonon scattering, whose calculated rates are unsure once they are so high, the mean width would be 7.9%. The solution itself came to 0.40 W/(m K), as a mean over directions. That and the figures below may be far off, and count as no values. In our tests, crystals that were too anharmonic mostly came out at 0.4 to 0.9 times their measured conductivities, but CuI at 4 times. The force constants were fitted to the forces in 118 randomly displaced supercells, with Born charges found by perturbation theory with r²SCAN.", "By direction, the solution came to 0.35 W/(m K) in the plane of a and b, and 0.49 along c.", "The heat capacity is 1.63 MJ/(m³ K). In displacements as large as classical thermal motion's, the cubic forces are 33% of the harmonic ones. The strongest bonds set that figure, which says little of a loosely held atom. Over all the modes, most of which carry little heat, the phonons' widths are on average 25.5% of their frequencies, and would be 7.9% without four-phonon scattering. Four-phonon collisions make 38% of the scattering of those that carry the heat.", "Half of the heat is carried by phonons below 23 cm⁻¹, and nine tenths below 45, in a spectrum that reaches 383 and whose widest gap runs from 228 to 325. Half is carried by free paths of over 5.5 nm, in modes that hold 0.55% of the heat capacity. Half is carried by phonons that are faster than 1.5 km/s, and half by those that live longer than 3.2 ps. These medians follow whichever modes still carry the heat, so more scattering can raise them.", "By frequency, in steps of 10 cm⁻¹ from zero, the shares of the heat are 7, 35, 27, 16, 8 and 3%, with 5% above 60. By branch, counted from the lowest at each wavevector, the first 6 carry 30, 24, 33, 4, 3 and 1%, and the other 30 together 5%.", "These are the 8 modes with the largest shares of the heat on this mesh of 847 wavevectors, each with its number of equivalent wavevectors, its frequency, speed and lifetime, and their joint share: branch 3 at q = (1/11, 0, 1/7), ×8, 22 cm⁻¹, 3.0 km/s, 4.7 ps, 4.8%; branch 3 at q = (1/11, 0, 0), ×4, 14 cm⁻¹, 2.5 km/s, 11 ps, 4.7%; branch 3 at q = (0, 0, 1/7), ×2, 14 cm⁻¹, 3.0 km/s, 17 ps, 4.4%; branch 1 at q = (1/11, 0, 1/7), ×8, 9 cm⁻¹, 1.2 km/s, 17 ps, 2.7%; branch 2 at q = (1/11, 0, 0), ×4, 11 cm⁻¹, 1.9 km/s, 10 ps, 2.6%; branch 3 at q = (1/11, 1/11, 1/7), ×8, 28 cm⁻¹, 2.8 km/s, 3.2 ps, 2.6%; branch 2 at q = (1/11, 0, 1/7), ×8, 13 cm⁻¹, 1.8 km/s, 7.0 ps, 2.6%; branch 1 at q = (1/11, 1/11, 1/7), ×8, 11 cm⁻¹, 1.5 km/s, 10 ps, 2.3%. The modes nearest Γ also stand for the longer waves that the mesh misses, so their shares, and those of the lowest frequencies, depend on the mesh. The four-phonon rates are sampled at random, so the lifetime and share of a mode that is scattered mostly that way can be far off.", "It would be 41% higher without four-phonon scattering, the same with one isotope of each element, and the same by relaxation times, which treat every collision as resisting the flow. Tunnelling between modes gives 55% of it, or 0.22 W/(m K), which is left out of the shares of the heat above. Our own correction for the longest sound waves, which phono3py's mesh samples poorly, gives 6% of the conductivity. In grains of 100 nm, whose walls scatter every phonon, it is 0.38 W/(m K), or 95% as much. That includes 0.22 W/(m K) of tunnelling, which was calculated again with the walls' scattering added to the modes' widths. Of the heat in those grains, tunnelling aside, half is carried below 24 cm⁻¹ and nine tenths below 46, and the lowest three branches carry 86%. With tunnelling, the conductivity within such a grain is 0.34 W/(m K) along a, 0.34 along b and 0.47 along c. Tunnelling isn't calculated again for the mean values without four-phonon scattering and with one isotope of each element, but is held at 0.22 W/(m K).", "By the fitted force constants, the lowest optical mode at Γ is 51 cm⁻¹, moving the atoms mostly perpendicular to c, with 52% of its kinetic energy on Cu, 33% on Cl and 15% on Ga; and the lowest mode of the waves that double the cell, at Z, is 26 cm⁻¹, moving the atoms mostly perpendicular to c, with 48% of its kinetic energy on Cl, 32% on Cu and 20% on Ga. Under 40 cm⁻¹ the fit can be off by tens of cm⁻¹, and can hide a weak instability. A mode can be low because its atoms are heavy, so these shares needn't show which atom is held most loosely.", "At 600 K its phonons are strongly damped. Heat then also shifts their frequencies, which is left out, and can change the value by a third or more.", "A separate calculation of its harmonic spectrum, by frozen waves, found no imaginary mode at its own wavevectors."]}, "run_times": {"this_property": ["Drawing of randomly displaced supercells: 1 s on 4 vCPUs (AMD EPYC).", "r²SCAN single point, 72 runs: from 15 s (36 atoms, 4 k-points) to 30 s (48 atoms, 4 k-points) on 4 vCPUs (AMD EPYC), summing to 28 min.", "r²SCAN single point, 50 runs: from 9 s (60 atoms, 4 k-points) to 21 s (60 atoms, 2×2×2 k-mesh) on 16 vCPUs (AMD EPYC), summing to 11 min.", "r²SCAN DFPT permittivity and Born charges with their ground state (12 atoms, 75 k-points, further k-points of its own for the field's response): 15 s on 16 vCPUs (AMD EPYC).", "phono3py and FourPhonon, phonon Boltzmann transport with three-phonon scattering and randomly sampled four-phonon processes, after a fit of force constants to given forces (12 atoms, 847 three-phonon q-points): 3.8 min on 16 vCPUs (AMD EPYC).", "Together these used 5.8 vCPU-hours."]}}